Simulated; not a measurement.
{"formula": "Pd5SnAs", "space_group": "P4/mmm", "property": "surface energy and work function", "of": {"face": "(1 1 2)", "termination": "2 Pd, with PdSnAs at 0.16 Å beneath it as cut"}, "method": {"name": "r²SCAN on a slab", "program": "dft", "known_error": "In our r²SCAN tests, work functions were 0.2 eV too low on average and up to 0.7 (37 faces of 16 crystals), and five elements' mean surface energies within 21% of measurement; compounds' are untested."}, "notes": ["The surface stress is rough: in our test on one face of a metal, it went from 0.8 to 1.9 N/m with the mesh and the thickness.", "The cut breaks 19.4 Pd–Pd (2.85 to 2.99 Å), 11.7 Pd–Sn (2.85 Å) and 7.8 Pd–As (2.51 Å) bonds per nm², for the two new faces together.", "The slab is bare and stoichiometric. A learned potential (PET-OMat) chose its cut and starting positions, from which r²SCAN relaxed it. A reconstruction may have been missed, and no other thickness was tried.", "The values leave out spin–orbit coupling."], "structure": {"cell": {"a": 4.026, "c": 7.019}, "sites": [["Pd", "1a", 0, 0, 0], ["Pd", "4i", 0, 0.5, 0.2872], ["Sn", "1c", 0.5, 0.5, 0], ["As", "1b", 0, 0, 0.5]], "relaxed_in": "r²SCAN", "starting_structure": "a calculated one, made by putting other elements into a structure from the Materials Project or the Crystallography Open Database and relaxing it with the learned potential PET-OMat", "slab": {"atoms": 35, "thickness_A": 11.1, "surface_cell": {"a": 5.69, "b": 9.04, "gamma": 90.0}}}, "values": {"surface_energy_J_per_m2": 1.09, "work_function_eV": 4.75, "tensile_surface_stress_averaged_over_directions_N_per_m": 2.2, "outer_atoms_move_out_from_slab_middle_A": {"Pd": -0.11}}, "ground_state": {"method": "r²SCAN", "program": "dft", "energy_above_hull_meV_per_atom": 0, "magnetic_order": "none"}, "run_times": {"this_property": ["The learned potential PET-OMat, first guess at the structure, which DFT may not use (7 atoms): 9 s on 4 vCPUs (AMD EPYC).", "The learned potential PET-OMat, screening and relaxations of candidate slabs, 3 runs (at most 112 atoms): from 38 s (1 face) to 4.0 min (13 faces) on 16 vCPUs (AMD EPYC), summing to 5.3 min.", "r²SCAN relaxation in a fixed cell, 4 runs (cell with vacuum): from 28 s (28 atoms, 54 k-points, 4 steps) to 71 s (56 atoms, 27 k-points, 4 steps) on 16 vCPUs, summing to 3.5 min.", "r²SCAN single point, 6 runs: from 17 s (28 atoms, 100 k-points, cell with vacuum) to 3.0 min (56 atoms, 56 k-points, cell with vacuum) on 16 vCPUs, summing to 6.0 min.", "r²SCAN single point, 2 runs (7 atoms): 94 s (1,904 k-points) and 1.9 min (1,800 k-points) on 4 vCPUs (Intel Xeon).", "Together these used 4.2 vCPU-hours.", "These runs were for 4 cuts of its faces together."]}}